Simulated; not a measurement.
{"formula": "InTiIrO6", "space_group": "P4_2nm", "property": "Bader charges", "method": {"name": "r²SCAN, with Bader's analysis of the density", "program": "our DFT code", "known_error": "In our tests on over 100 crystals, our DFT code's and VASP's mean charges of an element differed by 0.01 e in the median, and by about 0.3 e at most, in perchlorates, where our DFT code's match a calculation with all the electrons."}, "notes": ["A Bader charge is not an oxidation state: in a salt it's usually smaller, and in an alloy it also counts how the atoms share the space.", "Our own script averages the atoms' charges, and gives any maximum of the density on a bond between two like atoms of a non-metal or metalloid to those atoms.", "The values leave out spin–orbit coupling.", "The remaining notes are on the crystal's structure and ground state.", "The magnetic orders were compared without spin–orbit coupling, which is strong on Ir, and can change which is lowest.", "r²SCAN can choose the wrong magnetic order, or give one to a crystal that really has none."], "caution": "The crystal's structure or ground state is in some doubt; see the notes after the results.", "values": {"mean_charges_e": {"In": 2.02, "Ti": 2.37, "Ir": 2.13, "O": -1.09}, "mean_basin_volumes_Å3": {"In": 11.3, "Ti": 7.0, "Ir": 11.3, "O": 12.1}}, "structure": {"cell": {"a": 4.655, "c": 9.427}, "sites": [["In", "2a", 0, 0, 0], ["Ti", "2a", 0, 0, 0.3341], ["Ir", "2a", 0, 0, 0.6665], ["O", "4c", 0.1803, 0.1803, 0.4983], ["O", "4c", 0.2032, 0.2032, 0.8211], ["O", "4c", 0.2091, 0.2091, 0.1783]], "relaxed_in": "r²SCAN", "starting_structure": "a calculated one from the Alexandria database"}, "ground_state": {"method": "r²SCAN", "program": "our DFT code", "energy_above_hull_meV_per_atom": 58, "magnetic_order": "antiferromagnetic"}, "notes_on_the_results": {"notes": ["The remaining notes are on the crystal's structure and ground state.", "The ground state's band edges weren't searched for again with spin–orbit coupling, so its gap with that may be too wide.", "Without a U, the gap in r²SCAN of a compound with moments on an open d shell can be several times too narrow.", "By the formula's charges, its Ir has four 5d electrons, and in an octahedron spin–orbit coupling usually leaves such an ion with no moment (J = 0). So the real crystal may well have no moments on Ir, and no order of them. In our tests K₂OsBr₆ and Ba₂YIrO₆ kept their moments even with the coupling, though both are really non-magnetic (Warzanowski et al., doi:10.1103/PhysRevB.108.125120, 2023; and Hammerath et al., arXiv:1707.06027, 2017)."]}, "run_times": {"this_property": ["Our DFT code, r²SCAN single point with Bader charges (36 atoms, 96 k-points, spin-polarised): 86 s on 16 vCPUs (Intel Xeon)."]}}